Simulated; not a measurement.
{"formula": "RbH2AsO4", "space_group": "Fdd2", "property": "effective masses", "method": {"name": "r²SCAN without spin–orbit coupling or phonons, as the bare bands' conductivity masses, averaged over each edge's carriers at 300 K", "program": "The DFT code and BoltzTraP2 26.3.1", "known_error": "We have no test on bands as narrow as its holes', whose masses depend strongly on the functional, and whose real carriers often hop as small polarons, while in our tests the electrons' masses of 12 semiconductors were 8% off HSE06's."}, "notes": ["A carrier's mass is the harmonic mean over directions.", "The distance to the next band is the least at one k-point, among the states within 0.1 eV of the edge.", "A density-of-states mass gives the effective density of states at 300 K, and can lie under the conductivity mass where a band isn't parabolic.", "The remaining notes are on the crystal's structure and ground state.", "The gap in r²SCAN is typically 20 to 30% too narrow, by our tests."], "values": {"electron_mass_mₑ": 0.53, "electron_masses_by_direction_mₑ": {"along b": 0.51, "along a": 0.51, "along c": 0.58}, "electron_density_of_states_mass_mₑ": 0.53, "effective_density_of_conduction_states_at_300_K_per_cm3": 9.6e+18, "conduction_bottom_at": "Γ", "distance_to_the_next_conduction_band_eV": 2.27, "hole_mass_mₑ": 20, "hole_masses_by_direction_mₑ": {"along b": 13, "along c": 25, "along a": 30}, "hole_density_of_states_mass_mₑ": 14, "effective_density_of_valence_states_at_300_K_per_cm3": 1.3e+21, "valence_top_at": "Γ", "distance_to_the_next_valence_band_eV": 0.0}, "structure": {"cell": {"a": 11.002, "b": 11.185, "c": 7.453}, "sites": [["Rb", "8a", 0, 0, 0], ["H", "16b", 0.0665, 0.2154, 0.631], ["As", "8a", 0, 0, 0.5191], ["O", "16b", 0.0329, 0.3781, 0.1368], ["O", "16b", 0.1302, 0.2826, 0.6259]], "relaxed_in": "r²SCAN", "starting_structure": "a calculated one from the Open Quantum Materials Database"}, "ground_state": {"method": "r²SCAN", "program": "dft", "energy_above_hull_meV_per_atom": 0, "magnetic_order": "none"}, "run_times": {"this_property": ["r²SCAN single point with band energies (16 atoms, 36 k-points, bands at 57 k-points): 27 s on 4 vCPUs (Intel Xeon).", "r²SCAN single point with band energies, 4 runs (16 atoms, 36 k-points): from 6 s (bands at 130 k-points) to 14 s (bands at 320 k-points) on 16 vCPUs, summing to 40 s.", "BoltzTraP2, band interpolation and Boltzmann transport (16 atoms, 7 bands, 258 irreducible k-points): 6 s on 4 vCPUs (Intel Xeon).", "Together these used 13 vCPU-minutes."]}}